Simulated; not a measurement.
{"formula": "Ba3PbV4O14", "space_group": "P-1", "property": "relaxed structure and formation energy", "method": {"name": "r²SCAN", "program": "our DFT code", "known_error": "On oxides and halides in our tests, it missed measured formation enthalpies by 0.07 eV per atom and volumes by 1% on average. Its competing phases and elements may have used any of our builds. Put on one zero, their energies agreed within 0.13 meV per atom in nine of ten, but about one magnetic run in fifty ended in another state."}, "notes": ["A learned potential took the relaxation's first steps, and DFT finished it. No distortion of lower symmetry was looked for, except any that an order of spins or orbitals brings, so the crystal may be unstable against one.", "The values with spin–orbit coupling rest on a further run, with no atom moved. All the others leave it out. In our tests on six compounds, our DFT code and VASP differed by 0.01 eV per atom on average in the coupling's effect on the formation energy.", "The hull is built from a list of measured and predicted phases of these elements, in the same method. Most of those were relaxed by a learned potential and then loosely by DFT, which in a few left the potential's cell as it was.", "In our tests the cohesive energies of 22 transition metals missed by 0.4 eV per atom on average, and a compound carries its elements' errors in proportion.", "Without spin–orbit coupling, which lowers free atoms of Tl, Pb, Bi and Po, the cohesive energy is too high.", "A label such as Ba1 counts that element's sites, in the structure's order.", "The formation energy is relative to bcc Ba, fcc Pb, bcc V and O₂ molecules.", "Our list of phases has no other structure of this formula, so none was compared.", "In our tests on thirteen oxides of pentavalent V, the gap in r²SCAN was from 13% narrower than the measured one to 30% wider, and more often wider."], "values": {"formation_energy_eV_per_atom": -2.842, "energy_above_hull_meV_per_atom": 0, "cohesive_energy_eV_per_atom": 5.91, "band_gap_eV": 3.42, "gap_is_direct": true, "least_direct_gap_eV": 3.42, "density_g_per_cm3": 4.91, "volume_Å3_per_atom": 16.1, "magnetic_order": "none", "formation_energy_with_spin_orbit_eV_per_atom": -2.827, "band_gap_with_spin_orbit_eV": 3.35, "least_direct_gap_with_spin_orbit_eV": 3.35, "dimensions_of_bonding": 3, "is_polar": false, "nearest_neighbours_Å": {"V–O": 1.65, "Pb–O": 2.33, "Ba–O": 2.69}, "neighbours": {"Ba1": "9 O at 2.70 to 2.90 Å", "Ba2": "10 O at 2.72 to 3.11 Å", "Ba3": "9 O (8 at 2.69 to 2.96 and 1 at 3.50 Å) and 2 V at 3.51 and 3.60 Å [1 more O at 3.69 Å]", "Pb": "6 O at 2.33 to 2.82 Å [1 more O at 3.06 Å]", "V1, V2, V3 and V4": "4 O at 1.65 to 1.82 Å [VO₄ tetrahedron, angles 105 to 115°]", "O1, O8 and O14": "1 V at 1.68 to 1.70 Å, 1 Pb at 2.60 to 2.82 Å and 2 Ba at 2.76 to 3.11 Å", "O2, O4 and O7": "1 V at 1.67 to 1.69 Å and 3 Ba at 2.69 to 2.93 Å", "O3": "1 V at 1.67 Å and 3 Ba (1 at 2.79, 1 at 3.04 and 1 at 3.50 Å)", "O5 and O9": "2 V at 1.80 to 1.82 Å (126 to 129° apart) and 1 Ba at 2.86 to 2.87 Å", "O6, O12 and O13": "1 V at 1.65 to 1.67 Å and 2 Ba at 2.70 to 2.91 Å", "O10": "1 V at 1.70 Å, 1 Pb at 2.33 Å (V–O–Pb 124°) and 1 Ba at 2.87 Å", "O11": "1 V at 1.73 Å, 2 Pb at 2.47 and 2.51 Å and 1 Ba at 2.83 Å"}, "shortest_distances_of_other_pairs_Å": {"V–V": 3.24, "Pb–V": 3.45}, "lowest_mixture_of_other_formulas": [{"formula": "Ba2V2O7", "space_group": "P-1", "share_of_atoms": 0.75, "formation_energy_eV_per_atom": -3.049, "structure_is_from": "the Materials Project"}, {"formula": "Pb2V2O7", "space_group": "P2_1/c", "share_of_atoms": 0.25, "formation_energy_eV_per_atom": -2.194, "structure_is_from": "the Materials Project"}], "energy_above_that_mixture_meV_per_atom": -7}, "structure": {"cell": {"a": 7.348, "b": 7.343, "c": 13.348, "alpha": 99.24, "beta": 93.84, "gamma": 92.12}, "sites": [["Ba", "2i", 0.0798, 0.3336, 0.3403], ["Ba", "2i", 0.2251, 0.76, 0.1593], ["Ba", "2i", 0.3449, 0.3016, 0.6387], ["Pb", "2i", 0.3425, 0.8963, 0.8716], ["V", "2i", 0.1529, 0.815, 0.421], ["V", "2i", 0.182, 0.2105, 0.0847], ["V", "2i", 0.2361, 0.4251, 0.8921], ["V", "2i", 0.4339, 0.8182, 0.6187], ["O", "2i", 0.0125, 0.1133, 0.1401], ["O", "2i", 0.014, 0.3199, 0.5423], ["O", "2i", 0.0605, 0.9555, 0.3476], ["O", "2i", 0.092, 0.4384, 0.7913], ["O", "2i", 0.1036, 0.3038, 0.9732], ["O", "2i", 0.286, 0.3746, 0.1706], ["O", "2i", 0.2817, 0.6688, 0.3484], ["O", "2i", 0.2974, 0.6808, 0.6761], ["O", "2i", 0.2972, 0.9316, 0.5308], ["O", "2i", 0.3099, 0.6396, 0.9527], ["O", "2i", 0.3349, 0.0419, 0.0517], ["O", "2i", 0.4061, 0.3056, 0.4403], ["O", "2i", 0.4079, 0.2999, 0.8476], ["O", "2i", 0.4731, 0.0123, 0.2906]], "relaxed_in": "r²SCAN", "before_relaxation": {"source": "a calculated one from the Materials Project", "space_group": "P-1", "cell": {"a": 7.454, "b": 7.507, "c": 13.568, "alpha": 99.41, "beta": 93.24, "gamma": 92.09}, "sites": [["Ba", "2i", 0.079, 0.3352, 0.3408], ["Ba", "2i", 0.2296, 0.7571, 0.159], ["Ba", "2i", 0.3383, 0.2924, 0.6386], ["Pb", "2i", 0.3496, 0.8847, 0.8721], ["V", "2i", 0.1566, 0.8136, 0.4208], ["V", "2i", 0.1769, 0.2062, 0.0843], ["V", "2i", 0.2346, 0.4182, 0.8923], ["V", "2i", 0.435, 0.8125, 0.6182], ["O", "2i", 0.005, 0.1149, 0.1422], ["O", "2i", 0.0117, 0.3228, 0.5437], ["O", "2i", 0.0637, 0.9569, 0.3496], ["O", "2i", 0.0909, 0.4341, 0.7919], ["O", "2i", 0.099, 0.2999, 0.9736], ["O", "2i", 0.2846, 0.3697, 0.1695], ["O", "2i", 0.2871, 0.6694, 0.346], ["O", "2i", 0.2986, 0.6709, 0.6738], ["O", "2i", 0.2987, 0.9265, 0.5314], ["O", "2i", 0.3126, 0.6308, 0.9532], ["O", "2i", 0.3298, 0.0359, 0.0508], ["O", "2i", 0.3995, 0.3045, 0.442], ["O", "2i", 0.4054, 0.2902, 0.8461], ["O", "2i", 0.4767, 0.019, 0.2889]]}}, "notes_on_the_results": {"notes": ["Through its 9 O, Ba1 shares faces with 2 Ba, edges with 3 Ba, 1 Pb and 2 V, and corners with 2 Ba and 5 V. Through its 10 O, Ba2 shares faces with 2 Ba, edges with 2 Ba, 2 Pb and 3 V, and corners with 1 Pb and 5 V. Through its 9 O, Ba3 shares faces with 2 Ba, edges with 2 Ba and 3 V, and corners with 2 Ba, 2 Pb and 4 V. Through its 6 O, Pb shares edges with 3 Ba, 1 Pb and 1 V, and corners with 3 Ba and 4 V. Through its 4 O, each V shares edges with 1 to 3 Ba and 0 to 1 Pb, and corners with 2 to 5 Ba, 0 to 3 Pb and 1 V (V–O–V 126 to 129°).", "The relaxed crystal is itself among the listed phases, one from the Materials Project, and the Materials Project or the COD lists a sample in its space group.", "No moments survive from a start with parallel spins.", "The band gap is direct, at a point near k = (−0.38, 0.14, 0.37). Here k is in the reciprocal axes of the conventional cell."]}, "run_times": {"relaxation_and_ground_state": ["The learned potential PET-OMat, first guess at the structure, which DFT may not use (44 atoms): 11 s on 4 vCPUs (Intel Xeon).", "Our DFT code, r²SCAN single point, 3 runs (44 atoms): from 9 s (12 k-points) to 24 s (18 k-points, spin-polarised) on 16 vCPUs (AMD EPYC), summing to 55 s.", "Our DFT code, r²SCAN relaxation (44 atoms, 18 k-points, 8 steps): 23 s on 16 vCPUs (AMD EPYC).", "Our DFT code, r²SCAN single point with band energies, 3 runs (44 atoms, 18 k-points): from 20 s (bands at 26 k-points) to 48 s (bands at 96 k-points) on 16 vCPUs (AMD EPYC), summing to 92 s.", "Our DFT code, r²SCAN+SOC single point with band energies (44 atoms, 12 k-points, bands at 16 k-points): 50 s on 16 vCPUs (AMD EPYC).", "Together these used 59 vCPU-minutes."]}}